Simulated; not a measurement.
{"formula": "PbSe", "space_group": "Fm-3m", "property": "relaxed structure and ground state", "method": {"name": "r²SCAN+D4", "program": "dft", "in_general": "The crystal is relaxed with density functional theory in a plane-wave PAW code, using r²SCAN+D4, with spin. That is r²SCAN, a meta-GGA functional, with the D4 correction for dispersion forces. DFT starts from a learned potential's guess (PET-MAD or PET-OMat) where that lies near the starting structure, and from the starting structure too where the guess goes far. A few collinear magnetic orders are tried wherever a moment survives, and the relaxation keeps the starting symmetry unless such an order lowers it. All this is at 0 K, for perfectly ordered crystals, without zero-point energy, spin–orbit coupling or a Hubbard U. D4 adds an attraction between pairs of atoms, whose strength goes by their elements, their numbers of neighbours and their estimated charges, and a term for triples. For many elements the pairs' strength can change abruptly with the number of neighbours, which put steps of up to 40 meV per atom in the energies of their measured crystals as we scaled the cells. Such steps turned up with Be, Na, Mg, K, Ca, Cr, Mn, Fe, Co, Ni, Rb, Sr, Tc, Ru, Pd, In, Sn, Cs, Ba, Eu, Re, Os, Tl and Pb, though seldom with some of them. Smaller ones, of up to about 7 meV per atom, also turned up with some of the other elements, most often Mo and W.", "caveats": ["Spin–orbit coupling, which is left out, may narrow or close this gap. In our tests on 186 insulators with lead, pooled over methods from PBE and r²SCAN to hybrids and G₀W₀, it took 0.3 eV off the gap in the median, and up to 1.4."]}, "notes": ["The dispersion term of r²SCAN+D4 can change abruptly with an atom's number of neighbours. As we scaled measured crystals' cells, this put steps of up to 13 meV per atom in the energies of some with Pb. We didn't check this crystal or its elements' references for such a step. One could make its cell and energy wrong."], "values": {"volume_Å3_per_atom": 29.11, "density_g_per_cm3": 8.16, "formation_energy_eV_per_atom": -0.678, "band_gap_eV": 0.62, "least_direct_gap_eV": 0.62, "magnetic_order": "none"}, "structure": {"cell": {"a": 6.152}, "sites": [["Pb", "4a", 0, 0, 0], ["Se", "4b", 0.5, 0.5, 0.5]], "relaxed_in": "r²SCAN+D4", "starting_structure": "a measured one from the Crystallography Open Database", "before_relaxation": {"space_group": "Fm-3m", "cell": {"a": 6.121}, "sites": [["Pb", "4a", 0, 0, 0], ["Se", "4b", 0.5, 0.5, 0.5]]}}, "measured": ["Measured at 298 K: a = 6.121 Å (Noda et al., Acta Crystallographica C, 1987; COD 9011360). The relaxed volume is 1.5% larger."], "notes_on_the_results": {"notes": ["Relaxed PbSe: space group Fm-3m, 2 atoms in the primitive cell, 29.11 Å³ per atom, 8.16 g/cm³", "Neighbours: Pb has 6 Se at 3.08 Å [PbSe₆ octahedron]. Se has 6 Pb at 3.08 Å.", "Formation energy: −0.678 eV per atom, from fcc Pb (space group Fm-3m) and trigonal Se (space group P3_121).", "Magnetism: no moments survive from a start with parallel spins.", "Band gap (r²SCAN+D4): 0.62 eV, direct, at L. Spin–orbit coupling, which is left out, may narrow or close this gap. In our tests on 186 insulators with lead, pooled over methods from PBE and r²SCAN to hybrids and G₀W₀, it took 0.3 eV off the gap in the median, and up to 1.4."]}, "run_times": {"this_calculation": ["r²SCAN+D4 single point, 2 runs (2 atoms): 1 s (9×9×9 k-mesh) and 3 s (6×6×6 k-mesh, spin-polarised) on 4 vCPUs (Intel Xeon).", "r²SCAN+D4 relaxation (2 atoms, 7×7×7 k-mesh, 4 steps): 3 s on 4 vCPUs (Intel Xeon).", "r²SCAN+D4 single point with band energies, 2 runs (2 atoms, 7×7×7 k-mesh): 1 s (bands at 3 k-points) and 2 s (bands at 73 k-points) on 4 vCPUs (Intel Xeon).", "Together these used 40 vCPU-seconds."]}}